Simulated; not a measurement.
{"material": "amorphous Ca₅₀Si₅₀ oxide", "family": "silicate glasses and oxynitrides", "design": {"base": "Si", "second": "Ca", "second_percent": 50, "third": null, "third_percent": 0, "fourth": null, "fourth_percent": 0, "nitrogen": 0}, "nominal_atomic_percent": {"Ca": 20.0, "O": 60.0, "Si": 20.0}, "method": "One cell of this glass, which learned potentials quenched from the melt and DFT then relaxed. One cell's values scatter about the glass's. Springs kept the hot anions from pairing. So fast a quench leaves more disorder than a real glass has, and the composition may really crystallise or unmix. VASP then calculated the cells in r²SCAN+rVV10 at one k-point, without spin. A cell counts as relaxed if no force is over 0.15 eV/Å. A learned potential proposes how the ions follow a strain or a field, and directions in which it slides are pinned. That can leave one cell's modulus a fifth too high. The moduli are Voigt's averages, an upper bound. Neighbours are counted within 1.32 times the cation's usual distance to its three nearest anions, and their means are over the cations. The mean bond length averages each kind of bond's median. The formation energy is from the elements' crystals and molecules, whose runs had their own cutoff and k-meshes, with no correction. The electrons' responses are plain r²SCAN's. The spectrum is of independent electrons on a finer mesh, with the empty bands raised by HSE06's shift. Tauc's line is fitted where α is 30,000 to 200,000 per cm, and no gap is given where it ends well below the cells' lowest transitions. The index is at 633 nm, from ε∞ in a finite field, with that spectrum's dispersion.", "check_against_measurements": {"summary": "Against measurements on dense films and bulk glasses of oxides and oxynitrides, this method's mean error, and its root-mean-square error in a change, were: density 1% low and 5% (45 cases); Young's modulus 18% low and 21% (29 cases); index 1% high and 3% (34 cases); dielectric constant κ 3% low and 37% (76 cases); Tauc gap 13% low and 23% (31 cases, and 1 with no value). Over amorphous materials of all sorts, they were 1% high and 2% for 50 bond lengths, and 1% high and 13% for 53 coordination numbers. No formation energy or thermal conductivity was compared.", "properties": {"density": {"bar": "met", "least_change_taken_as_resolved": "12%"}, "Young's modulus": {"bar": "missed, with an error in a change of 21% (23% among films), against a bar of 11% and 64% for predicting no change", "least_change_taken_as_resolved": "26%"}, "refractive index": {"bar": "missed, with an error in a change of 4.1% among films, against a bar of 3.5% and 19% for predicting no change", "least_change_taken_as_resolved": "7%"}, "dielectric constant κ": {"bar": "missed, with an error in a change of 37% (45% among films), against a bar of 15% and 90% for predicting no change", "least_change_taken_as_resolved": "57%"}, "Tauc gap": {"bar": "missed, with an error in a change of 23%, against a bar of 9% and 39% for predicting no change", "least_change_taken_as_resolved": "26%"}, "mean bond length": {"bar": "missed, with an error in a change of 2.7% among films, against a bar of 2% and 22% for predicting no change", "least_change_taken_as_resolved": "4%"}, "mean coordination number": {"bar": "missed, with an error in a change of 13% (15% among films), against a bar of 10% and 69% for predicting no change", "least_change_taken_as_resolved": "17%"}}}, "atoms_in_the_cell": {"Ca": 20, "O": 60, "Si": 20}, "density_g_per_cm3": 2.861, "youngs_modulus_gpa": 85.703, "mean_coordination": 5.2, "mean_bond_length_angstrom": 2.096, "formation_energy_ev_per_atom": -3.213, "bulk_modulus_gpa": 66.48, "shear_modulus_gpa": 33.344, "failures": [], "structure_from_the_learned_potential": {"cubic_cell_side_angstrom": 11.071, "positions_angstrom": {"Ca": [[1.455, 1.698, 5.073], [4.523, 0.886, 3.717], [6.225, 1.64, 0.157], [4.53, 7.358, 8.422], [8.556, 6.155, 3.627], [2.207, 7.272, 10.705], [10.555, 1.263, 1.927], [10.207, 3.745, 7.082], [7.203, 9.787, 9.551], [10.108, 4.642, 10.222], [8.607, 7.841, 6.69], [7.862, 2.048, 3.989], [4.828, 0.779, 7.486], [2.972, 4.641, 4.7], [9.242, 0.162, 6.996], [7.188, 4.652, 5.917], [10.44, 8.232, 1.193], [3.296, 3.041, 1.798], [2.715, 9.217, 6.412], [5.253, 9.133, 1.507]], "O": [[1.751, 9.768, 1.964], [9.514, 10.168, 1.755], [10.548, 4.704, 2.786], [2.242, 7.306, 8.146], [5.044, 0.339, 9.764], [10.804, 7.806, 7.67], [6.936, 6.825, 5.233], [7.014, 10.346, 0.744], [6.123, 6.844, 1.456], [4.526, 7.782, 6.158], [1.767, 1.163, 0.813], [6.927, 7.731, 8.443], [7.552, 0.779, 8.506], [2.191, 3.497, 10.656], [1.133, 6.633, 5.837], [6.117, 2.832, 7.922], [0.209, 8.578, 10.211], [8.693, 3.224, 8.925], [2.121, 4.837, 2.52], [0.645, 6.962, 3.095], [5.033, 8.8, 10.334], [5.859, 5.366, 8.342], [8.698, 6.723, 1.428], [0.763, 3.869, 5.125], [5.9, 8.987, 4.172], [10.862, 2.636, 11.055], [7.173, 4.464, 1.173], [3.729, 3.661, 8.486], [5.765, 2.384, 2.343], [2.539, 0.683, 6.935], [7.016, 4.213, 3.725], [2.775, 10.058, 10.615], [5.921, 0.339, 5.411], [9.845, 7.536, 4.813], [0.457, 6.041, 0.674], [8.237, 2.358, 6.475], [3.986, 9.724, 8.166], [1.467, 1.332, 9.304], [3.605, 7.362, 1.493], [0.042, 1.5, 7.08], [8.005, 9.818, 5.769], [3.013, 10.425, 4.341], [9.295, 9.595, 8.612], [4.779, 4.778, 2.231], [4.839, 4.33, 6.149], [7.396, 10.85, 3.362], [8.398, 5.684, 7.666], [0.364, 5.29, 8.214], [0.717, 10.185, 8.013], [4.037, 0.062, 1.61], [3.178, 2.547, 3.97], [10.057, 2.367, 3.856], [1.058, 8.92, 4.6], [4.687, 6.72, 3.78], [0.6, 0.261, 3.639], [3.664, 5.69, 10.153], [4.704, 3.261, 10.939], [9.347, 4.606, 5.098], [8.282, 1.418, 1.646], [7.685, 5.966, 10.252]], "Si": [[1.622, 10.126, 3.613], [6.191, 3.923, 2.386], [8.091, 10.893, 1.819], [7.409, 6.042, 0.786], [5.514, 7.546, 4.942], [5.063, 4.072, 7.692], [4.649, 6.407, 2.171], [7.712, 2.317, 8.038], [1.214, 0.69, 7.844], [0.914, 6.64, 7.536], [10.495, 3.869, 4.221], [4.196, 10.044, 9.729], [6.824, 10.217, 4.786], [3.643, 4.102, 10.089], [10.805, 9.055, 8.769], [7.274, 6.182, 8.679], [1.245, 2.181, 10.637], [2.605, 10.797, 0.985], [0.761, 5.568, 2.186], [0.34, 7.459, 4.633]]}}, "structure_relaxed_by_dft": {"cubic_cell_side_angstrom": 11.048, "positions_angstrom": {"Ca": [[1.437, 1.731, 5.06], [4.516, 0.855, 3.709], [6.238, 1.647, 0.129], [4.532, 7.345, 8.413], [8.511, 6.133, 3.616], [2.207, 7.278, 10.68], [10.544, 1.269, 1.914], [10.175, 3.755, 7.074], [7.172, 9.758, 9.526], [10.089, 4.652, 10.215], [8.6, 7.828, 6.678], [7.86, 2.047, 3.998], [4.815, 0.775, 7.46], [2.991, 4.632, 4.678], [9.206, 0.183, 6.999], [7.157, 4.633, 5.924], [10.452, 8.226, 1.224], [3.301, 2.988, 1.793], [2.725, 9.182, 6.383], [5.233, 9.119, 1.517]], "O": [[1.724, 9.709, 1.927], [9.502, 10.146, 1.784], [10.515, 4.705, 2.772], [2.243, 7.307, 8.165], [5.008, 0.358, 9.753], [10.786, 7.795, 7.662], [6.927, 6.8, 5.24], [7.0, 10.318, 0.738], [6.09, 6.828, 1.44], [4.509, 7.739, 6.156], [1.738, 1.152, 0.792], [6.914, 7.714, 8.424], [7.507, 0.779, 8.508], [2.2, 3.503, 10.66], [1.162, 6.641, 5.842], [6.076, 2.825, 7.902], [0.189, 8.571, 10.207], [8.644, 3.231, 8.929], [2.12, 4.778, 2.495], [0.696, 6.933, 3.103], [5.008, 8.786, 10.327], [5.853, 5.353, 8.305], [8.675, 6.748, 1.423], [0.766, 3.9, 5.107], [5.898, 8.953, 4.171], [10.833, 2.642, 11.005], [7.175, 4.466, 1.195], [3.688, 3.685, 8.473], [5.747, 2.36, 2.325], [2.533, 0.666, 6.883], [6.975, 4.191, 3.737], [2.743, 10.035, 10.562], [5.906, 0.33, 5.418], [9.826, 7.462, 4.805], [0.466, 6.04, 0.67], [8.204, 2.356, 6.477], [4.003, 9.703, 8.135], [1.513, 1.361, 9.261], [3.566, 7.355, 1.511], [0.036, 1.509, 7.065], [8.008, 9.799, 5.754], [3.069, 10.288, 4.285], [9.262, 9.583, 8.585], [4.757, 4.755, 2.22], [4.805, 4.328, 6.127], [7.36, 10.837, 3.35], [8.404, 5.669, 7.647], [0.371, 5.279, 8.207], [0.72, 10.174, 8.016], [3.998, 0.065, 1.596], [3.19, 2.529, 3.972], [10.06, 2.353, 3.853], [1.003, 8.929, 4.592], [4.685, 6.683, 3.774], [0.69, 0.295, 3.591], [3.681, 5.704, 10.15], [4.722, 3.268, 10.906], [9.302, 4.577, 5.084], [8.272, 1.421, 1.639], [7.668, 5.942, 10.229]], "Si": [[1.646, 10.078, 3.584], [6.168, 3.905, 2.383], [8.074, 10.871, 1.818], [7.394, 6.041, 0.783], [5.502, 7.513, 4.938], [5.026, 4.069, 7.672], [4.619, 6.384, 2.162], [7.67, 2.318, 8.04], [1.22, 0.695, 7.816], [0.927, 6.634, 7.535], [10.469, 3.869, 4.208], [4.179, 10.03, 9.704], [6.815, 10.193, 4.779], [3.643, 4.116, 10.082], [10.775, 9.048, 8.758], [7.268, 6.163, 8.655], [1.246, 2.191, 10.598], [2.57, 10.762, 0.962], [0.773, 5.547, 2.177], [0.348, 7.437, 4.63]]}}, "run_times": ["melt and quench on the learned potential PET-MAD-S 1.6, 6 runs (100 atoms): 4,284 to 7,601 s each on 4 vCPUs (AMD EPYC, Intel Xeon).", "r²SCAN+rVV10 relaxation in VASP, 6 runs (100 atoms): 386 to 1,084 s each on 16 vCPUs (AMD EPYC, Intel Xeon).", "r²SCAN response to a field in VASP, 4 runs (100 atoms): 940 to 2,297 s each on 16 vCPUs (AMD EPYC, Intel Xeon).", "r²SCAN+rVV10 force constants in VASP, 4 runs (100 atoms): 499 to 1,068 s each on 16 vCPUs (AMD EPYC, Intel Xeon).", "r²SCAN+rVV10 elastic constants in VASP, 6 runs (100 atoms): 780 to 1,297 s each on 16 vCPUs (AMD EPYC, Intel Xeon).", "HSE06 levels in VASP, 4 runs (100 atoms): 160 to 328 s each on 16 vCPUs (AMD EPYC, Intel Xeon).", "r²SCAN optical spectrum in VASP, 4 runs (100 atoms): 559 to 832 s each on 16 vCPUs (AMD EPYC, Intel Xeon)."]}